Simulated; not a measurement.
{"material": "Pnma HfSi(210) on Fm-3m ScB₁₂(100)", "family": "joints between two conductors", "design": {"substrate": "ScB12", "film": "HfSi", "fit": 1}, "method": "One abrupt interface between two stoichiometric slabs in vacuum, at 0 K, with the film strained to the substrate. Indices are on the axes of each space group's standard setting. Each crystal was relaxed beforehand in r²SCAN+rVV10 in VASP. The learned potential PET-MAD ranked its faces and endings, and with D3 chose the arrangement, and but for magnetic metals and some other magnets set the film's thinning and inner displacements and each slab's far face, which DFT holds as they are. r²SCAN+rVV10 in our DFT code (PAW, 480 eV, dipole correction) relaxed up to 6 Å on each side of the interface, and the same atoms of each slab alone, for up to three pairs of endings. The values are those of the pair with the highest work of separation less the cost of its two cuts, which is the potential's less what the bare slabs gain in DFT.", "check_against_measurements": {"summary": "The works were compared with published values for 30 pairs. The 6 pairs of solid elements, whose values rest on estimated surface energies, were 0.27 J/m² off (root mean square), but the 24 of a metal on a carbide, nitride or boride, mostly measured as liquid drops and then raised by 28% (the median by which the solid metals' calculated surface energies exceed their liquids' measured surface tensions), were 1.3 J/m² too high on average, and their differences hardly beat predicting none (1.15 against 1.26 J/m²). The work functions of 41 faces, nearly all of elements, were 0.31 eV off, and 0.11 eV too low on average. Works between other compounds, and the distance, are unchecked. About a fifth of the library was added after this comparison: most of its magnets, ordered alloys and semimetals, every crystal of over 24 atoms, and those with Pr, Nd or a noble gas.", "properties": {"work of separation": {"bar": "missed, with an error in a change of 1.18 J/m², against a bar of 0.45 and 1.44 for predicting no change", "least_change_taken_as_resolved": "1.45 J/m²"}, "contact potential": {"bar": "missed, with an error in a change of 0.41 eV, against a bar of 0.30 and 0.82 for predicting no change", "least_change_taken_as_resolved": "0.45 eV"}}}, "warnings": ["Nothing tests how far the two crystals would react in time, or whether this interface could be grown. Other faces, endings or oxygen contents can give very different values."], "caution": "Some of these results are doubtful; see the notes after them.", "substrate": {"formula": "ScB12", "space_group": "Fm-3m", "lattice_lengths_A": [7.398, 7.398, 7.398], "face": "(100)", "cells_in_the_ending": 1, "outer_planes_before_relaxing": "B₄, B₄ at 1.2 Å, ScB₄ at 2.4 Å", "on_the_relaxed_bare_face": "each element's outermost atom lies at a depth of 0.0 Å for B and 2.5 Å for Sc", "bare_work_function_eV": 5.08}, "film": {"formula": "HfSi", "space_group": "Pnma", "lattice_lengths_A": [6.853, 3.761, 5.218], "face": "(210)", "cells_in_the_ending": 1, "outer_planes_before_relaxing": "Hf₂Si₂, Hf₂Si₂ at 0.8 Å, Hf₂Si₂ at 2.6 Å", "on_the_relaxed_bare_face": "each element's outermost atom lies at a depth of 0.0 Å for Si and 0.4 Å for Hf", "note": "The lattice lengths are the unstrained crystal's, and the bare levels the strained film's.", "bare_work_function_eV": 4.21}, "fit": "1 cell of HfSi(210) on 2 of ScB₁₂(100), with [001] along [011], in 54.7 Å² and 118 atoms; the film is strained by +2.8% and +0.2% in the plane and −0.2% along its normal", "values": {"work_of_separation_J_per_m2": 3.39, "shortest_distance_across_A": 2.01, "contact_potential_eV": -0.88}, "standard_errors": {}, "definitions": {"work_of_separation_J_per_m2": "The energy to part the interface into two relaxed slabs, with the film still strained.", "shortest_distance_across_A": "The shortest distance between an atom of the substrate and one of the film.", "contact_potential_eV": "The film's work function less the substrate's, on the bare faces that join."}, "search": ["the learned potential PET-MAD, with D3's dispersion, relaxed 32 placings of 2 pairs of endings, and has a work of separation of 3.89 J/m² for this one", "ScB₁₂ ends, before relaxing and in one cell of its face, in B₄, B₄ at 1.2 Å, ScB₄ at 2.4 Å", "HfSi ends, before relaxing and in one cell of its face, in Hf₂Si₂, Hf₂Si₂ at 0.8 Å, Hf₂Si₂ at 2.6 Å"], "other_endings": ["in the same DFT with ScB₁₂ ending in ScB₄, B₄ at 1.3 Å, B₄ at 2.4 Å, which ranks 0.68 J/m² behind: contact potential +0.13 eV and work of separation 2.74 J/m², with a bare work function of 4.08 eV for ScB₁₂ and Si–B nearest across (its joined cell's furthest atom, of B, moved 0.45 Å)"], "bonding": "shortest distance across 2.01 Å (Si–B, the film's atom first); contacts within 1.17 times their covalent radii and 0.7 Å of both atoms' shortest: Si–B 11.0 per nm² at 2.01–2.22 Å, Hf–B 31.1 per nm² at 2.25–2.87 Å", "structure": {"cell_A": [[5.231, 0.0, 0.0], [0.0, 10.463, 0.0], [0.0, 0.0, 35.84]], "symbols": "Sc B B B B B B B B B B B B Sc B B B B B B B B B B B B Sc B B B B B B B B B B B B Sc B B B B B B B B B B B B Sc B B B B B B B B B B B B Sc B B B B B B B B B B B B Si Si Hf Hf Hf Hf Si Si Si Si Hf Hf Hf Hf Si Si Si Si Hf Hf Hf Hf Si Si Si Si Hf Hf Hf Hf Si Si Si Si Hf Hf Hf Hf Si Si", "substrate_atoms": 78, "positions_from_the_learned_potential_A": [[2.68, 2.55, 7.16], [3.7, 0.29, 6.79], [2.06, 0.08, 7.04], [5.15, 3.17, 7.05], [4.94, 1.54, 6.78], [0.93, 0.91, 7.99], [4.33, 4.31, 8.0], [1.0, 4.23, 7.88], [4.42, 0.81, 8.27], [1.76, 1.71, 9.29], [3.52, 3.47, 9.29], [1.75, 3.48, 9.24], [3.55, 1.68, 9.44], [0.01, 10.45, 10.57], [0.88, 2.65, 10.54], [4.42, 2.68, 10.58], [2.55, 0.81, 10.58], [2.58, 4.35, 10.54], [3.5, 3.5, 11.81], [1.73, 1.73, 11.81], [3.5, 1.73, 11.81], [1.73, 3.5, 11.81], [4.33, 4.32, 13.03], [0.9, 0.87, 13.01], [4.35, 0.93, 13.03], [0.86, 4.37, 12.98], [2.66, 2.55, 14.12], [3.5, 10.44, 14.26], [1.81, 10.42, 14.27], [0.1, 3.51, 14.3], [0.06, 1.8, 14.26], [1.03, 0.98, 15.47], [4.17, 4.23, 15.44], [0.62, 4.65, 15.68], [4.48, 0.83, 15.53], [1.89, 1.97, 16.62], [3.14, 3.33, 16.57], [1.45, 3.75, 16.86], [3.67, 1.67, 16.71], [2.68, 7.78, 7.16], [3.7, 5.52, 6.79], [2.06, 5.31, 7.04], [5.15, 8.4, 7.05], [4.94, 6.77, 6.78], [0.93, 6.14, 7.99], [4.33, 9.54, 8.0], [1.0, 9.46, 7.88], [4.42, 6.04, 8.27], [1.76, 6.94, 9.29], [3.52, 8.7, 9.29], [1.75, 8.71, 9.24], [3.55, 6.91, 9.44], [0.01, 5.22, 10.57], [0.88, 7.88, 10.54], [4.42, 7.91, 10.58], [2.55, 6.04, 10.58], [2.58, 9.59, 10.54], [3.5, 8.73, 11.81], [1.73, 6.96, 11.81], [3.5, 6.96, 11.81], [1.73, 8.73, 11.81], [4.38, 9.63, 12.95], [0.89, 6.17, 13.11], [4.33, 6.09, 12.97], [0.91, 9.55, 13.02], [2.61, 7.94, 14.06], [3.43, 5.26, 14.25], [1.73, 5.13, 14.26], [5.15, 8.72, 14.26], [5.04, 7.02, 14.24], [1.0, 6.33, 15.28], [4.3, 9.55, 15.54], [0.83, 9.66, 15.58], [4.5, 5.93, 15.64], [2.0, 7.28, 16.35], [3.37, 8.55, 16.58], [1.63, 8.82, 16.91], [3.54, 6.78, 16.79], [3.01, 10.41, 29.06], [1.91, 5.18, 29.05], [1.79, 7.88, 28.66], [3.13, 2.65, 28.66], [0.48, 0.55, 28.2], [4.44, 5.78, 28.2], [4.45, 8.56, 28.33], [0.46, 3.33, 28.33], [3.09, 7.58, 26.41], [1.83, 2.35, 26.41], [1.79, 5.11, 26.28], [3.12, 10.34, 26.28], [0.51, 8.24, 25.77], [4.4, 3.01, 25.77], [4.49, 5.77, 25.57], [0.43, 0.54, 25.57], [3.03, 4.79, 23.9], [1.88, 10.02, 23.9], [1.81, 2.32, 23.74], [3.11, 7.55, 23.74], [0.49, 5.45, 23.23], [4.43, 0.22, 23.23], [4.5, 2.98, 23.07], [0.42, 8.21, 23.07], [3.07, 1.95, 21.45], [1.83, 7.21, 21.4], [1.78, 9.97, 21.15], [3.14, 4.74, 21.21], [0.53, 2.66, 20.74], [4.35, 7.91, 20.75], [4.47, 0.17, 20.49], [0.44, 5.41, 20.52], [2.77, 9.67, 18.52], [1.96, 4.44, 18.81], [1.89, 7.11, 18.73], [3.06, 1.94, 18.85], [0.11, 10.4, 17.78], [4.61, 4.97, 17.97], [4.58, 7.76, 18.17], [0.42, 2.5, 18.12]], "relaxed_positions_A": [[2.68, 2.55, 7.16], [3.7, 0.29, 6.79], [2.06, 0.08, 7.04], [5.15, 3.17, 7.05], [4.94, 1.54, 6.78], [0.93, 0.91, 7.99], [4.33, 4.31, 8.0], [1.0, 4.23, 7.88], [4.42, 0.81, 8.27], [1.76, 1.71, 9.29], [3.52, 3.47, 9.29], [1.75, 3.48, 9.24], [3.55, 1.68, 9.44], [0.01, 10.45, 10.57], [0.88, 2.65, 10.54], [4.42, 2.68, 10.58], [2.55, 0.81, 10.58], [2.58, 4.35, 10.54], [3.5, 3.5, 11.81], [1.73, 1.73, 11.81], [3.5, 1.73, 11.81], [1.73, 3.5, 11.81], [4.35, 4.36, 12.99], [0.89, 0.89, 13.0], [4.34, 0.93, 13.04], [0.88, 4.34, 13.01], [2.63, 2.58, 14.12], [3.48, 10.46, 14.26], [1.8, 10.45, 14.27], [0.03, 3.5, 14.3], [0.04, 1.81, 14.27], [1.06, 1.02, 15.48], [4.17, 4.23, 15.5], [0.64, 4.64, 15.69], [4.53, 0.76, 15.58], [1.92, 1.99, 16.64], [3.18, 3.31, 16.6], [1.49, 3.75, 16.86], [3.72, 1.61, 16.75], [2.68, 7.78, 7.16], [3.7, 5.52, 6.79], [2.06, 5.31, 7.04], [5.15, 8.4, 7.05], [4.94, 6.77, 6.78], [0.93, 6.14, 7.99], [4.33, 9.54, 8.0], [1.0, 9.46, 7.88], [4.42, 6.04, 8.27], [1.76, 6.94, 9.29], [3.52, 8.7, 9.29], [1.75, 8.71, 9.24], [3.55, 6.91, 9.44], [0.01, 5.22, 10.57], [0.88, 7.88, 10.54], [4.42, 7.91, 10.58], [2.55, 6.04, 10.58], [2.58, 9.59, 10.54], [3.5, 8.73, 11.81], [1.73, 6.96, 11.81], [3.5, 6.96, 11.81], [1.73, 8.73, 11.81], [4.37, 9.63, 12.97], [0.88, 6.15, 13.07], [4.31, 6.12, 13.01], [0.91, 9.57, 13.03], [2.63, 7.93, 14.07], [3.44, 5.22, 14.27], [1.75, 5.15, 14.26], [5.2, 8.72, 14.26], [5.1, 7.04, 14.24], [1.01, 6.33, 15.32], [4.26, 9.5, 15.5], [0.76, 9.74, 15.64], [4.51, 5.93, 15.64], [1.97, 7.28, 16.38], [3.34, 8.53, 16.57], [1.62, 8.85, 16.91], [3.53, 6.79, 16.8], [3.01, 10.53, 29.1], [1.91, 5.3, 29.1], [1.79, 8.0, 28.71], [3.13, 2.77, 28.71], [0.48, 0.67, 28.25], [4.44, 5.91, 28.25], [4.45, 8.69, 28.38], [0.46, 3.45, 28.38], [3.09, 7.7, 26.45], [1.83, 2.47, 26.45], [1.79, 5.23, 26.33], [3.12, 10.46, 26.33], [0.51, 8.37, 25.82], [4.4, 3.14, 25.81], [4.49, 5.89, 25.62], [0.43, 0.66, 25.62], [3.03, 4.91, 23.95], [1.88, 10.15, 23.95], [1.81, 2.44, 23.79], [3.11, 7.68, 23.79], [0.49, 5.57, 23.28], [4.43, 0.34, 23.28], [4.5, 3.1, 23.12], [0.42, 8.33, 23.12], [3.05, 2.05, 21.48], [1.85, 7.3, 21.42], [1.81, 10.05, 21.22], [3.12, 4.82, 21.27], [0.51, 2.72, 20.76], [4.37, 7.96, 20.75], [4.47, 0.23, 20.56], [0.43, 5.46, 20.56], [2.83, 9.7, 18.56], [1.93, 4.47, 18.86], [1.91, 7.14, 18.75], [3.08, 1.96, 18.88], [0.2, 10.44, 17.94], [4.57, 5.03, 18.04], [4.63, 7.8, 18.13], [0.41, 2.55, 18.12]], "largest_force_eV_per_A": 0.073}, "notes_on_the_results": {"warnings": ["ScB₁₂ has few states at its Fermi level, which its faces, strain or doping can therefore move, and it's calculated without spin–orbit coupling."]}, "run_times": ["structure search with the learned potential PET-MAD and D3 (118 atoms): 251 s on 16 vCPUs (Intel Xeon).", "r²SCAN+rVV10 relaxation of a slab in our DFT code, 5 runs (40 to 118 atoms): 77 to 452 s each on 16 vCPUs (Intel Xeon).", "r²SCAN+rVV10 single point of a slab in our DFT code, 5 runs (40 to 118 atoms): 119 to 579 s each on 16 vCPUs (Intel Xeon)."]}